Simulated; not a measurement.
{"step": "CH3CH(CH3)OH* → CH3C(CH3)OH* + H*", "covered_by": "CO*, 12 in the cell, or 10.7 a nm²", "face": "Mo(110)", "about": "Part of a network of reactions for the thermal atomic layer deposition of Mo on itself. The slab was cut from the crystal at rev-vdW-DF2's lattice (a = 3.149 Å), and is 6.7 Å thick, with its lowest 50% of atoms held. In rev-vdW-DF2's tests of this slab with Cl, CO and an adatom, a finer k-mesh than the energies' moved an energy of adsorption by up to 0.03 eV (1.5%), a wider cell (where the site was the same) by 0.02 eV (0.8%), and more held layers by 0.02 eV (0.9%), where the percentages are of those energies' mean size. ", "method": "Plane-wave PAW DFT in our DFT code. rev-vdW-DF2 made the structures and vibrations, from starts that learned potentials proposed, and r²SCAN+rVV10, optB88-vdW and RPBE are single points on those structures. optB88-vdW is close kin to rev-vdW-DF2, so their agreement shows little. RPBE has no dispersion, so it binds large fragments too weakly, to the slab and to each other. A star marks what is adsorbed. Energies are electronic, with no zero-point energy unless they say so. PET-MAD ran with D3 dispersion. The slab is Mo64, with its lowest 32 atoms held, in a cell of 1.12 nm² by 27.5 Å, with a dipole correction. Its k-mesh is 2×2 shifted for structures and 3×3 for energies, which are extrapolated from a Gaussian smearing of 0.2 eV. Each energy had a search for lower electronic states. rev-vdW-DF2's also tested for a magnet, and the other methods have spin only where it found one. In a bond or a structure the slab's atoms are marked (s) and the layer's (l), and z is from the slab's highest atom under the layer alone. Atoms count as bonded within 1.22 times the sum of their covalent radii plus 0.1 Å, and hollows of different stacking aren't told apart. Wavenumbers are with the slab held still, so by the reduced mass the stretch of a bond to one of its atoms is too low, by up to about half where that atom is much the lighter. The layer is held still too, so the stretch of a heavy atom's bond to one of its light atoms can be several times too low. The layer's copies are spectators, and whatever the equation names is added to them. Every structure has that same count, which stay whole on the slab but are arranged anew, and its energy is taken against the layer alone, as its own search arranged it, which needn't be the lowest way. What is added can squeeze the spectators into the rest of a small cell, which can cost more than on a wide face at this coverage. Only a metal atom that is added, bare or in a complex, may bond to spectators, and not if one of its ligands is their like. Any other bond to one counts as another species, and so as another step. Whether such a layer would form, or last at a process's temperature, isn't tested here. Each reactant and product is at its lowest found, in a cell of its own with the whole layer.", "the_layer_alone_in_rev-vdW-DF2": {"copies_by_their_bonds": {"C to 1 Mo": 8, "C to 3 Mo": 4}}, "search": "The learned potential PET-MAD began 18 scans and 40 guesses with the bonds half made, tried tops in 64 further arrangements of the spectators, and refined the lowest. DFT tried 1 of its lowest paths, and a lower one may exist. Moves between sites, of the spectators too, are taken to be faster than the step.", "known_errors": ["Against 15 barriers of small molecules on Ru, Rh, Ir and NiAl, derived from measurements (three are those of functionals that match molecular beams, one of them RPBE), the mean absolute error was 0.41 eV (46% of the mean size) in rev-vdW-DF2, 0.50 (55%) in r²SCAN+rVV10, 0.35 (39%) in optB88-vdW and 0.16 (18%) in RPBE. On average rev-vdW-DF2 put the 7 from the gas 0.56 eV (77%) too low, the 5 splittings on the surface 0.29 eV (31%) too low and the 3 recombinations 0.28 eV (22%) too high. In rev-vdW-DF2, 29 differences between them of over 0.2 eV (0.87 on average) were 58% off, and 86% had the right sign. So rev-vdW-DF2 missed our pass mark (0.2 eV and 25%, with differences under 50% off and 85% right in sign). RPBE met it. Trends between faces are barely tested. No measured case had a halogen, a precursor or a large ligand, or was on Mo or a silicide.", "That check is of clean faces. Among spectators only two values were checked, water's binding among O on Ru and CO's barrier to burning among O on Rh (with 0.44 of a layer, against the measured 0.5), and the mean absolute error was 0.18 eV (20% of the mean size) in rev-vdW-DF2, 0.33 (37%) in r²SCAN+rVV10, 0.18 (21%) in optB88-vdW and 0.27 (30%) in RPBE. These are too few for a pass.", "A lower arrangement may exist. A fragment that is no step's reactant has seldom had such a start.", "Of 161 random states and tops on covered faces, a search twice as long from another seed found one lower by over 0.1 eV for 29 (18%), by 1.12 eV at most, and only a higher one for 25. It found one for 1 of the 2 that had none.", "In 14 random cases with no spin in the narrower cells, VASP's r²SCAN+rVV10 gave the saddles' heights over their two ends within 0.008 eV of this program's on average (1.0% of their mean size), and 0.04 eV at worst."], "outcome": "The top is a saddle that was converged on DFT's forces, with a negative curvature along its mode. DFT relaxations from its two sides gave the structures before and after it. Those could stop at 0.05 eV/Å, so either may be a shelf and no true minimum.", "top_above_the_reactants_eV": {"covered": {"rev-vdW-DF2": 1.4, "r²SCAN+rVV10": 1.2, "optB88-vdW": 1.58, "RPBE": 2.92, "range": "1.72 eV, 97% of their mean size (0.38 eV without RPBE)"}, "clean": {"rev-vdW-DF2": 0.88, "r²SCAN+rVV10": 0.92, "optB88-vdW": 0.95, "RPBE": 1.1}}, "top_above_the_free_molecule_eV": {"covered": {"rev-vdW-DF2": 1.16, "r²SCAN+rVV10": 0.93, "optB88-vdW": 1.22, "RPBE": 3.03, "range": "2.10 eV, 132% of their mean size (0.29 eV without RPBE)", "signs": "agree"}, "clean": {"rev-vdW-DF2": -0.15, "r²SCAN+rVV10": -0.27, "optB88-vdW": -0.13, "RPBE": 0.97}}, "rates": {"about": "By transition-state theory, at kT/h over the highest in free energy of the top and the two sides, with no tunnelling, diffusion or count of equivalent paths. Where two fragments meet, a constant is per site, and is to be multiplied by both coverages. The adsorbate's atoms vibrate harmonically on a rigid slab, with imaginary modes and those under 50 cm⁻¹ raised to that, which understates the entropy of what is loosely bound. They leave out the layer's own vibrations and the entropy of its arrangements. The products apart have no energy here, so no rise to them is counted.", "°C": [200, 300, 400], "forward": {"rev-vdW-DF2_zero_point_change_to_the_top_eV": -0.12, "rev-vdW-DF2_prefactor_over_the_top_at_300_°C_per_s": "4.3e+10", "log10_rate_constant_per_s": {"rev-vdW-DF2": [-3.0, -0.6, 1.0], "r²SCAN+rVV10": [-0.8, 1.2, 2.6], "optB88-vdW": [-4.8, -2.1, -0.2], "RPBE": [-19.1, -13.9, -10.3], "range": [18.3, 15.1, 12.9], "range_without_RPBE": [4.0, 3.3, 2.8]}}, "from_the_gas": {"about": "Of an ideal gas that is trapped at every collision, and then either leaves or takes this step, on 15 sites a nm². It assumes a free way to where the path begins, which may be a ready hole in the layer, so the real chance may be orders of magnitude lower.", "collisions_per_site_and_s_at_10_Pa": [10000.0, 9500.0, 8700.0], "log10_chance_per_collision_if_the_way_in_is_free": {"rev-vdW-DF2": [-16.6, -14.5, -13.0], "r²SCAN+rVV10": [-14.2, -12.6, -11.3], "optB88-vdW": [-17.3, -15.1, -13.5], "RPBE": [-36.6, -31.0, -27.1], "range": [22.4, 18.4, 15.8], "range_without_RPBE": [3.1, 2.5, 2.2]}}}, "in_rev-vdW-DF2": {"apart": {"CH3CH(CH3)OH*": "it lies clear of the slab", "H*": "H to 3 Mo"}, "along_the_path": {"before": {"eV_against_the_top_on_the_structures_mesh": -0.91, "parting_C5–H6_Å": 1.12, "bonded": "it lies clear of the slab"}, "top": {"eV_against_the_top_on_the_structures_mesh": 0.0, "parting_C5–H6_Å": 1.65, "bonded": "H to 1 Mo"}, "after": {"eV_against_the_top_on_the_structures_mesh": -1.71, "parting_C5–H6_Å": 3.94, "bonded": "H to 3 Mo"}}, "at_the_top": {"bonds_to_the_slab_Å": {"H6–Mo(s)": [2.0]}, "own_bonds_Å": {"C1–C5": 1.49, "C5–C7": 1.5, "C5–O11": 1.33}, "bader_charge_e": 0.36, "bader_charges_e": {"C1": 0.04, "C5": 0.63, "C7": 0.01, "O11": -1.08}, "work_function_eV": {"the_layer_alone": 6.63, "with_it": 5.53}, "wavenumbers_cm-1": "779i 98 122 137 167 172 207 249 291 400 487 555 753 780 837 905 927 969 1023 1135 1149 1330 1343 1361 1382 1421 1423 1435 1462 2926 2937 3040 3053 3104 3115 3367", "to_the_nearest_spectators_Å": ["H12–O(l) 1.80", "H9–O(l) 2.18", "H6–C(l) 2.29"], "structure_Å": "C1 0.00 0.00 3.95; H2 0.83 -0.70 3.79; H3 0.13 0.91 3.36; H4 0.00 0.30 5.01; C5 -1.31 -0.66 3.69; H6 -1.11 -0.93 2.08; C7 -1.55 -1.99 4.33; H8 -1.46 -1.79 5.42; H9 -0.78 -2.73 4.07; H10 -2.55 -2.39 4.14; O11 -2.35 0.17 3.69; H12 -3.20 -0.32 3.70; Mo(s) -0.88 -1.67 0.24; O(l) -4.50 -1.30 2.93; O(l) 0.94 -2.98 2.77; C(l) -1.82 -3.00 1.40"}}, "notes": ["CH3CH(CH3)OH* is bound differently on the clean face (O to 2 Mo), so the two faces' values are of unlike states.", "In RPBE the reactant lies above the free molecule at this structure, so barriers and rates from that state mean little there."], "doubts": ["Some of these results are doubtful; see the notes after them."], "notes_on_the_results": {"doubts": ["Past the top one product has yet to bond to the surface. DFT didn't follow the rest of the way, so the barrier may be too low."]}, "run_times": ["a search for a fragment's layers with the learned potential PET-MAD (104 atoms): 2,762 s on 16 vCPUs (AMD EPYC).", "anneals by molecular dynamics, and relaxations with a learned potential, and not DFT (88 atoms): 91 s on one shared H100.", "relaxations with a learned potential, and not DFT (88 atoms): 1 s on one shared H100.", "rev-vdW-DF2 relaxation of a slab in our DFT code, 5 runs (88 atoms): 81 to 338 s each on 16 vCPUs (AMD EPYC).", "rev-vdW-DF2 single point on a slab in our DFT code, with a search for lower electronic states, 4 runs (88 to 100 atoms): 29 to 541 s each on 16 vCPUs (AMD EPYC, Intel Xeon).", "a search for a fragment's poses with the learned potential PET-MAD (76 atoms): 435 s on 16 vCPUs (AMD EPYC).", "a search for a step's saddles with the learned potential PET-MAD, 2 runs (76 to 100 atoms): 716 to 1,078 s each on 16 vCPUs (AMD EPYC).", "a search for a fragment's poses among spectators with the learned potential PET-MAD (100 atoms): 382 s on 16 vCPUs (AMD EPYC).", "rev-vdW-DF2 search for a saddle and its ends in our DFT code, with the learned potential PET-MAD choosing the steps (100 atoms): 993 s on 16 vCPUs (AMD EPYC).", "r²SCAN+rVV10 single point on a slab in our DFT code, with a search for lower electronic states, 2 runs (88 to 100 atoms): 245 to 620 s each on 16 vCPUs (Intel Xeon).", "optB88-vdW single point on a slab in our DFT code, with a search for lower electronic states, 2 runs (88 to 100 atoms): 75 to 154 s each on 16 vCPUs (AMD EPYC, Intel Xeon).", "RPBE single point on a slab in our DFT code, with a search for lower electronic states, 2 runs (88 to 100 atoms): 43 to 55 s each on 16 vCPUs (AMD EPYC).", "rev-vdW-DF2 force constants of an adsorbate by finite differences in our DFT code, 2 runs (100 atoms): 735 to 1,013 s each on 16 vCPUs (AMD EPYC)."]}